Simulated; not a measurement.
{"formula": "LuCuZrS4", "space_group": "Imma", "property": "relaxed structure and formation energy", "method": {"name": "r²SCAN", "program": "dft", "known_error": "On compounds other than oxides and halides in our tests, it missed measured formation enthalpies by 0.06 eV per atom and volumes by 1.6% on average. Its competing phases and elements may have used any of our builds. Put on one zero, their energies agreed within 0.13 meV per atom in nine of ten, but about one magnetic run in fifty ended in another state."}, "notes": ["A learned potential took the relaxation's first steps, and DFT finished it. No distortion of lower symmetry was looked for, except any that an order of spins or orbitals brings, so the crystal may be unstable against one.", "The hull is built from a list of measured and predicted phases of these elements, in the same method. Most of those were relaxed by a learned potential and then loosely by DFT, which in a few left the potential's cell as it was.", "In our tests the cohesive energies of 22 transition metals missed by 0.4 eV per atom on average, and a compound carries its elements' errors in proportion.", "A label such as S1 counts that element's sites, in the structure's order.", "Our list of phases has no other structure of this formula, so none was compared.", "r²SCAN puts Cu's and Ag's filled d levels too high, so such a compound's gap is typically 0.6 to 1.1 eV too narrow, and can close."], "caution": "Some of these results are doubtful; see the notes after them.", "values": {"formation_energy_eV_per_atom": -1.677, "energy_above_hull_meV_per_atom": 0, "cohesive_energy_eV_per_atom": 5.35, "band_gap_eV": 0.08, "gap_is_direct": true, "least_direct_gap_eV": 0.08, "density_g_per_cm3": 5.15, "volume_Å3_per_atom": 21.1, "magnetic_order": "none", "dimensions_of_bonding": 3, "is_polar": false, "nearest_neighbours_Å": {"Cu–S": 2.31, "Zr–S": 2.56, "Lu–S": 2.65}, "neighbours": {"Lu": "6 S (4 at 2.65 and 2 at 2.67 Å) [LuS₆ octahedron]", "Cu": "4 S (2 at 2.31 and 2 at 2.35 Å) [CuS₄ tetrahedron]", "Zr": "6 S (2 at 2.56 and 4 at 2.60 Å) [ZrS₆ octahedron]", "S1": "1 Cu at 2.35 Å, 2 Zr at 2.60 Å and 1 Lu at 2.67 Å", "S2": "1 Cu at 2.31 Å, 1 Zr at 2.56 Å and 2 Lu at 2.65 Å"}, "shortest_distances_of_other_pairs_Å": {"Zr–Zr": 3.72, "Lu–Zr": 3.74, "Lu–Lu": 3.75}, "lowest_mixture_of_other_formulas": [{"formula": "Cu4Zr7S16", "space_group": "R3m", "share_of_atoms": 0.551, "formation_energy_eV_per_atom": -1.464, "structure_is_by_analogy": true}, {"formula": "LuCuS2", "space_group": "P3m1", "share_of_atoms": 0.245, "formation_energy_eV_per_atom": -1.557, "structure_is_from": "the Materials Project"}, {"formula": "Lu2S3", "space_group": "Fddd", "share_of_atoms": 0.204, "formation_energy_eV_per_atom": -2.325, "structure_is_by_analogy": true}], "energy_above_that_mixture_meV_per_atom": -14}, "structure": {"cell": {"a": 7.436, "b": 7.505, "c": 10.585}, "sites": [["Lu", "4a", 0, 0, 0], ["Cu", "4e", 0, 0.25, 0.6223], ["Zr", "4c", 0.25, 0.25, 0.25], ["S", "8h", 0, 0.0088, 0.2523], ["S", "8i", 0.2495, 0.25, 0.4919]], "relaxed_in": "r²SCAN", "before_relaxation": {"source": "a guess, made by putting other elements into another crystal's structure, and relaxing or resizing it with learned potentials", "space_group": "Imma", "cell": {"a": 7.469, "b": 7.482, "c": 10.573}, "sites": [["Lu", "4a", 0, 0, 0], ["Cu", "4e", 0, 0.25, 0.6228], ["Zr", "4c", 0.25, 0.25, 0.25], ["S", "8h", 0, 0.0085, 0.2522], ["S", "8i", 0.2494, 0.25, 0.4926]]}}, "notes_on_the_results": {"notes": ["With a gap as narrow as this crystal's, r²SCAN can put the wrong valley lowest, as it does in Ge.", "Through its 6 S, Lu shares edges with 2 Lu and 4 Zr, and corners with 6 Cu. Through its 4 S, Cu shares corners with 6 Lu and 6 Zr. Through its 6 S, Zr shares edges with 4 Lu and 2 Zr, and corners with 6 Cu.", "The formation energy is relative to hcp Lu (ferromagnetic in r²SCAN, unlike the real metal; the moments lower that metal by about 25 meV per Lu atom), fcc Cu, ω-Zr (lower in r²SCAN than its usual form) and orthorhombic S₈.", "The relaxed crystal is itself among the listed phases, one built by analogy with a form of CuScZrS₄.", "No lower state came from starting with parallel spins.", "The band gap is direct, at Γ."]}, "run_times": {"relaxation_and_ground_state": ["The learned potential PET-MAD, first guess at the structure, which DFT may not use (14 atoms): 11 s on 4 vCPUs (Intel Xeon).", "r²SCAN single point, 2 runs (14 atoms): 14 s (3×3×3 k-mesh, spin-polarised) and 16 s (5×5×5 k-mesh, light settings) on 4 vCPUs (AMD EPYC).", "r²SCAN single point, 3 runs (14 atoms): from 10 s to 10 s (both of those: 5×5×5 k-mesh, spin-polarised, light settings) on 16 vCPUs, summing to 30 s.", "r²SCAN relaxation (14 atoms, 5×5×5 k-mesh, 5 steps): 10 s on 16 vCPUs (AMD EPYC).", "r²SCAN single point with band energies (14 atoms, 144 k-points, bands at 153 k-points): 23 s on 16 vCPUs (AMD EPYC).", "r²SCAN single point with band energies (14 atoms, 144 k-points, bands at 4 k-points): 18 s on 4 vCPUs (AMD EPYC).", "Together these used 21 vCPU-minutes."]}}